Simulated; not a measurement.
{"formula": "C12H18BBrN3P", "space_group": "P-1", "property": "orbital make-up of the electronic states", "method": {"name": "r²SCAN+rVV10, with Löwdin's projections of the states", "program": "our DFT code", "known_error": "In our tests on 61 crystals, our DFT code and VASP agreed within 0.05 eV on a centre and 1 point on a share nine times in ten, but another choice of orbitals often changes a share by 10 to 60% of itself, and typically moves a centre by 0.1 eV, or by 0.3 for an early metal's d and 0.7 for a metal's p."}, "notes": ["Our DFT code projects the states on free atoms' orbitals, made orthogonal by Löwdin's method, and our own script averages over energy, so counts and shares are approximate.", "A shell's centre is the mean energy of the middle 80% of its filled states, over all its element's atoms, and its marks are the means around their 10% and 90% points. Its count includes its share of the bonds, so a formally empty shell has one too.", "Energies are from the valence-band top, and states are counted down to −12 eV. A shell may have gaps between its marks, so its centre is a mean and needn't be a level. Weight in a distant band can pull a mark far out, and the centre too.", "The shares of the highest filled and the lowest empty state are means over any states that are degenerate with them. Those within 0.3 eV can differ, since a flatter band nearby can outweigh that state.", "The rest of the states lies in shells that aren't named, such as most elements' outer s, or in no orbital, as between the atoms.", "These states are calculated without spin–orbit coupling, which would split Br 4p.", "The remaining notes are on the crystal's structure and ground state.", "In a crystal of molecules, the gap in r²SCAN+rVV10 was typically 35 to 45% narrower than by G₀W₀ in our tests."], "caution": "Some of these results are doubtful; see the notes after them.", "structure": {"cell": {"a": 7.418, "b": 10.036, "c": 11.218, "alpha": 106.42, "beta": 104.25, "gamma": 105.87}, "sites": [["C", "2i", 0.0782, 0.3701, 0.184], ["C", "2i", 0.0959, 0.906, 0.8885], ["C", "2i", 0.1104, 0.0263, 0.848], ["C", "2i", 0.1563, 0.7304, 0.5458], ["C", "2i", 0.2246, 0.4727, 0.3015], ["C", "2i", 0.2231, 0.9243, 0.0108], ["C", "2i", 0.2574, 0.1652, 0.9292], ["C", "2i", 0.292, 0.1197, 0.5969], ["C", "2i", 0.3552, 0.7426, 0.526], ["C", "2i", 0.3702, 0.0631, 0.092], ["C", "2i", 0.3877, 0.1814, 0.0493], ["C", "2i", 0.414, 0.2865, 0.6472], ["H", "2i", -0.0031, 0.3831, 0.097], ["H", "2i", 0.0067, 0.012, 0.7546], ["H", "2i", 0.0056, 0.7011, 0.2493], ["H", "2i", 0.0494, 0.6151, 0.4997], ["H", "2i", 0.0874, 0.7976, 0.5038], ["H", "2i", 0.179, 0.7687, 0.6514], ["H", "2i", 0.1435, 0.1033, 0.6034], ["H", "2i", 0.1641, 0.669, 0.1283], ["H", "2i", 0.2097, 0.8329, 0.0453], ["H", "2i", 0.2524, 0.8709, 0.2749], ["H", "2i", 0.2683, 0.2594, 0.8987], ["H", "2i", 0.272, 0.0621, 0.4934], ["H", "2i", 0.3623, 0.0664, 0.6567], ["H", "2i", 0.3438, 0.3405, 0.5879], ["H", "2i", 0.4286, 0.681, 0.5737], ["H", "2i", 0.4287, 0.3418, 0.7501], ["H", "2i", 0.4587, 0.8592, 0.5684], ["H", "2i", 0.4706, 0.0775, 0.1869], ["B", "2i", 0.1696, 0.7366, 0.2388], ["P", "2i", 0.3313, 0.6721, 0.3528], ["N", "2i", 0.0494, 0.2368, 0.1971], ["N", "2i", 0.1732, 0.2556, 0.3172], ["N", "2i", 0.2776, 0.3971, 0.3796], ["Br", "2i", 0.4024, 0.6313, 0.8443]], "relaxed_in": "r²SCAN+rVV10", "starting_structure": "a measured one from the Crystallography Open Database"}, "values": {"filled_shells": {"C 2p": {"electrons_per_atom": 3.0, "centre_eV": -4.65, "lower_mark_eV": -9.1, "upper_mark_eV": -1.2}, "H 1s": {"electrons_per_atom": 0.7, "centre_eV": -4.74, "lower_mark_eV": -9.7, "upper_mark_eV": -1.6}, "B 2p": {"electrons_per_atom": 2.8, "centre_eV": -1.68, "lower_mark_eV": -3.5, "upper_mark_eV": -1.1}, "P 3p": {"electrons_per_atom": 2.5, "centre_eV": -4.27, "lower_mark_eV": -9.0, "upper_mark_eV": -1.2}, "N 2p": {"electrons_per_atom": 3.1, "centre_eV": -4.54, "lower_mark_eV": -10.3, "upper_mark_eV": -1.0}, "Br 4p": {"electrons_per_atom": 5.0, "centre_eV": -2.27, "lower_mark_eV": -5.4, "upper_mark_eV": -0.8}}, "shares_within_0.3_eV_of_the_valence_band_top_percent": {"C 2p": 60, "Br 4p": 19, "N 2p": 19, "the rest": 1}, "shares_within_0.3_eV_of_the_conduction_band_bottom_percent": {"C 2p": 60, "N 2p": 33, "Br 4p": 2, "the rest": 5}, "shares_of_the_highest_filled_state_percent": {"C 2p": 63, "N 2p": 20, "Br 4p": 16, "the rest": 1}, "shares_of_the_lowest_empty_state_percent": {"C 2p": 58, "N 2p": 35, "Br 4p": 1, "the rest": 5}}, "ground_state": {"method": "r²SCAN+rVV10", "program": "our DFT code", "energy_above_hull_meV_per_atom": 291, "magnetic_order": "none"}, "notes_on_the_results": {"notes": ["What a shell has below the lowest energy that is counted, as in the 2s bands of N, O and F, is left out, so its count can be short. That limit may run through a band here, so the marks and centres of N 2p may depend on it.", "The remaining notes are on the crystal's structure and ground state.", "Its volume ends 8% smaller than in the measured structure from which it began. The calculation leaves out thermal and zero-point expansion."]}, "run_times": {"this_property": ["Our DFT code, r²SCAN+rVV10 single point with density of states (72 atoms, 36 k-points, 378-point k-mesh for the density of states): 3.1 min on 16 vCPUs (AMD EPYC)."]}}